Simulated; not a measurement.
{"formula": "HgGeS", "space_group": "Pmmn", "property": "phonon spectrum", "method": {"name": "harmonic phonons by finite displacements in r²SCAN+rVV10", "program": "Our DFT code for the forces and phonopy 4.13 for the interpolation, with our own scripts for the force constants and sums", "known_error": "In our tests of r²SCAN, 11 of 136 crystals with a measured structure had an imaginary mode, and in 7 crystals whose lowest mode was at 20i to 73i cm⁻¹, VASP's lay within 9 cm⁻¹ of it."}, "notes": ["The force constants are from frozen waves at 9 distinct wavevectors, on a superlattice that is at least 12 Å across.", "The electrons are smeared by 0.15 eV, which weakens any anomaly that comes from the Fermi surface.", "The zone's boundary is listed only where a wave doubles the cell.", "In a metal an imaginary mode can depend on the functional: in our test on a compound without moments, one of about 70i cm⁻¹ in r²SCAN was a real 75 in PBEsol.", "The k-points can move a metal's low modes far: in our tests a denser mesh raised one by half in one metal, and made a large imaginary one real in another.", "The dispersion's lines are in the reciprocal axes of the conventional cell, and run from Γ up to the wave that doubles the primitive cell. A point with * is interpolated, which is least sure for the lowest branches, and can make a real mode imaginary.", "A negative frequency is an imaginary one.", "Wavevectors q are in the reciprocal axes of the conventional cell.", "The values leave out spin–orbit coupling."], "caution": "Some of these results are doubtful; see the notes after them.", "structure": {"origin_choice": 2, "cell": {"a": 3.516, "b": 5.369, "c": 7.551}, "sites": [["Hg", "2a", 0.25, 0.25, 0.0412], ["Ge", "2b", 0.25, 0.75, 0.6125], ["S", "2a", 0.25, 0.25, 0.6069]], "relaxed_in": "r²SCAN+rVV10", "starting_structure": "a calculated one from the Alexandria database"}, "values": {"has_imaginary_modes": true, "most_imaginary_frequency_cm-1": -125, "most_imaginary_at": "Γ", "highest_frequency_cm-1": 327, "optical_frequencies_at_gamma_cm-1": [-125, 15, 31, 35, 38, 54, 66, 70, 85, 105, 204, 213, 215, 298, 305], "frequencies_at_zone_boundary_cm-1": {"q = (0, 0, 1/2)": [-121, 4, 9, 12, 22, 38, 42, 44, 55, 61, 61, 82, 108, 204, 210, 214, 302, 327], "q = (1/2, 0, 1/2)": [-44, -44, 30, 30, 32, 32, 39, 39, 95, 95, 120, 120, 149, 149, 238, 238, 268, 268], "q = (1/2, 0, 0)": [-44, -44, 29, 29, 34, 34, 43, 43, 98, 98, 124, 124, 149, 149, 259, 259, 268, 268], "q = (1/2, 1/2, 1/2)": [16, 16, 30, 30, 51, 51, 92, 92, 117, 117, 123, 123, 216, 216, 238, 238, 274, 274], "q = (1/2, 1/2, 0)": [18, 18, 39, 39, 51, 51, 93, 93, 116, 116, 136, 136, 215, 215, 260, 260, 274, 274], "q = (0, 1/2, 1/2)": [23, 23, 31, 31, 44, 44, 68, 68, 71, 71, 130, 130, 215, 215, 240, 240, 307, 307], "q = (0, 1/2, 0)": [24, 24, 27, 27, 40, 40, 70, 70, 80, 80, 129, 129, 216, 216, 240, 240, 298, 298]}, "dispersion_cm-1": {"(ζ, 0, 0)": {"ζ = 0": [-125, 0, 0, 0, 15, 31, 35, 38, 54, 66, 70, 85, 105, 204, 213, 215, 298, 305], "ζ = 1/8*": [-43, -19, 12, 14, 17, 32, 37, 53, 64, 65, 72, 102, 104, 195, 215, 222, 290, 295], "ζ = 1/4*": [7, 12, 23, 27, 35, 40, 46, 49, 77, 99, 105, 127, 146, 155, 237, 238, 274, 276], "ζ = 3/8*": [-41, 19, 31, 33, 40, 41, 42, 47, 86, 107, 115, 132, 132, 164, 251, 255, 265, 270], "ζ = 1/2": [-44, -44, 29, 29, 34, 34, 43, 43, 98, 98, 124, 124, 149, 149, 259, 259, 268, 268]}, "(0, ζ, 0)": {"ζ = 0": [-125, 0, 0, 0, 15, 31, 35, 38, 54, 66, 70, 85, 105, 204, 213, 215, 298, 305], "ζ = 1/8*": [-88, -7, 10, 11, 31, 36, 41, 51, 53, 61, 84, 86, 106, 205, 216, 220, 297, 306], "ζ = 1/4*": [14, 16, 17, 29, 36, 49, 50, 63, 67, 82, 106, 111, 127, 209, 217, 236, 296, 307], "ζ = 3/8*": [21, 23, 24, 27, 37, 45, 60, 72, 77, 83, 122, 123, 201, 213, 217, 248, 296, 304], "ζ = 1/2": [24, 24, 27, 27, 40, 40, 70, 70, 80, 80, 129, 129, 216, 216, 240, 240, 298, 298]}, "(0, 0, ζ)": {"ζ = 0": [-125, 0, 0, 0, 15, 31, 35, 38, 54, 66, 70, 85, 105, 204, 213, 215, 298, 305], "ζ = 1/8*": [-124, -2, 2, 13, 14, 30, 36, 39, 54, 66, 69, 84, 105, 204, 213, 215, 298, 309], "ζ = 1/4*": [-123, 2, 4, 13, 25, 27, 38, 41, 54, 64, 67, 84, 106, 204, 211, 215, 300, 317], "ζ = 3/8*": [-122, 4, 7, 12, 24, 34, 40, 43, 55, 62, 63, 83, 107, 204, 210, 214, 302, 324], "ζ = 1/2": [-121, 4, 9, 12, 22, 38, 42, 44, 55, 61, 61, 82, 108, 204, 210, 214, 302, 327]}}, "density_of_states": {"bin_width_cm-1": 20, "percent_of_modes": [8, 17, 13, 6, 7, 8, 7, 1, 2, 2, 6, 3, 6, 7, 3, 1, 0], "percent_imaginary": 1.9}, "mean_frequency_cm-1": null, "zero_point_energy_meV_per_atom": null, "vibrational_entropy_J_per_K_mol_atoms": null, "isochoric_heat_capacity_J_per_K_mol_atoms": null}, "ground_state": {"method": "r²SCAN+rVV10", "program": "our DFT code", "energy_above_hull_meV_per_atom": 83, "magnetic_order": "none"}, "notes_on_the_results": {"notes": ["The imaginary modes weren't calculated again with more k-points, although too few can make one where the bands are steep.", "There are imaginary modes at 4 of the 9 wavevectors that were calculated. The lowest calculated mode is 125i cm⁻¹ at Γ. It has 73% of its kinetic energy on S and 26% on Ge, and moves the atoms mostly along b. S moves furthest. So the crystal, as calculated, would distort at 0 K, unless zero-point motion prevents it. Heat can make such a structure stable, which harmonic phonons can't show.", "The sums over the modes don't count as values, since they need every mode to be real. With every imaginary mode, which is 1.9% of all, taken as a real one of the same size, the sums over the zone give a mean frequency of 119 cm⁻¹, a zero-point energy of 22.1 meV per atom, and at 298 K an entropy of 49.0 and a heat capacity of 23.9 J/(K·mol of atoms).", "It's calculated as a metal, without LO–TO splitting, so if the real crystal has a gap, the top of each band of modes may be too low.", "The remaining notes are on the crystal's structure and ground state.", "The crystal's relaxation began in space group P2_1/m with 6 atoms in the primitive cell, and ended within 0.03 Å of the higher symmetry of space group Pmmn."]}, "run_times": {"this_property": ["Our DFT code, r²SCAN+rVV10 single point (6 atoms, 768 k-points): 31 s on 4 vCPUs (Intel Xeon).", "Our DFT code, r²SCAN+rVV10 single point, 36 runs: from 10 s (6 atoms, 768 k-points) to 2.6 min (24 atoms, 192 k-points) on 16 vCPUs, summing to 27 min.", "phonopy, phonon spectrum and thermal properties from given force constants (6 atoms): 2 s on 4 vCPUs (AMD EPYC).", "phonopy, phonon density of states from given force constants (6 atoms): 2 s on 4 vCPUs (AMD EPYC).", "phonopy, phonon dispersion from given force constants (6 atoms): 1 s on 4 vCPUs (AMD EPYC).", "Together these used 7.2 vCPU-hours."]}}